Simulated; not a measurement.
{"formula": "CsCdAsSe3", "space_group": "P2_1/c", "property": "point defect", "of": {"defect": "Cd vacancy"}, "method": {"name": "HSE06 supercell at one k-point, with the atoms held where r²SCAN+rVV10 left them after a search in PBEsol, and corrected for its size", "program": "VASP 6.6.1, with our DFT code for the band gap and the permittivities, and pydefect 0.10.1 for the correction"}, "notes": ["Charges from +2 to −2 were calculated, in a supercell of 48 atoms whose images lie 12.5 Å apart. There, at one mean-value k-point, away from Γ, VASP relaxed 36 defect structures with PBEsol, and then, with r²SCAN+rVV10, the best at each charge that the defect held. A relaxation stops, often at its first step in the second functional, once it is predicted to gain under 4 meV more in the first or 8 meV in the second, and that gain is counted. One that runs out of steps may have up to 50 meV left. The size correction (after Kumagai and Oba) uses a static permittivity of 6.5 to 10.5 by axis.", "The remaining notes are on the crystal's structure and ground state.", "The gap in r²SCAN+rVV10 is typically 20 to 30% too narrow, by our tests."], "caution": "Some of these results are doubtful; see the notes after them.", "values": {"host_band_gap_eV": 2.83, "stable_charges": [2, 0, -2], "transition_levels": [{"charges": "+2/0", "above_valence_band_eV": 0.52, "below_conduction_band_eV": 2.31}, {"charges": "0/-2", "above_valence_band_eV": 1.51, "below_conduction_band_eV": 1.32}]}, "structure": {"cell": {"a": 10.377, "b": 6.886, "c": 14.674, "beta": 132.18}, "sites": [["Cs", "4e", 0.1169, 0.207, 0.1818], ["Cd", "4e", 0.4818, 0.1714, 0.1425], ["As", "4e", 0.4027, 0.6441, 0.0321], ["Se", "4e", 0.2085, 0.1148, 0.4719], ["Se", "4e", 0.2535, 0.6848, 0.3446], ["Se", "4e", 0.3387, 0.6533, 0.6341]], "relaxed_in": "r²SCAN+rVV10", "starting_structure": "a measured one from the Crystallography Open Database"}, "ground_state": {"method": "r²SCAN+rVV10", "program": "our DFT code", "energy_above_hull_meV_per_atom": 0, "magnetic_order": "none"}, "notes_on_the_results": {"notes": ["VASP then ran HSE06 on five of the defect's structures and on the perfect cell, with the atoms held. Those are the states that were stable in r²SCAN or might become so, and the hybrid hasn't tested any other charge. The valence-band top is the perfect cell's highest level, moved by r²SCAN's step from its k-point to the true top, and the gap of 2.8 eV is HSE06's by our DFT code.", "As the Fermi level rises through the gap, the defect's charge goes from +2 to 0, then −2. (+2/0) lies 0.52 eV above the valence-band top and 2.31 eV below the conduction-band bottom. It takes more than one electron at once (negative U), and there the charge +1 lies 0.50 eV higher. (0/−2) lies 1.51 eV above the valence-band top and 1.32 eV below the conduction-band bottom. It takes more than one electron at once (negative U), and there the charge −1 lies 0.40 eV higher.", "Counting from the valence-band top, the study from r²SCAN+rVV10's energies, in the same gap, has (+2/0) at 0.46 eV; (0/−2) at 1.35 eV.", "At a charge of −2, its 4 nearest Se (at first 2.63 to 2.73 Å away) move by up to 0.3 Å outwards and 0.4 Å inwards. At a charge of 0, one Se atom nearby moves 1.2 Å towards the site, and then has 1 Se at 2.35 Å and 1 As at 2.44 Å, while one other Se atom moves 1.0 Å towards the site. At a charge of +2, one Se atom nearby moves 3.4 Å, into the empty site, and then has 3 Se at 2.37 to 2.62 Å.", "At a charge of +2 at least one starting structure didn't settle, or rearranged the whole cell, and is left out. At a charge of 0 or above, the vacancy's holes can bond the anions around it in many ways. So further starting structures brought those anions together, or moved one towards the empty site. The most promising new structures, if any, were also relaxed in r²SCAN+rVV10, and count where it finds them clearly lower. A still lower one isn't ruled out.", "At a charge of +2 it has in effect become Se on Cd's site beside a vacancy of Se. No barrier to that change was calculated, so a plain vacancy may persist, with other levels. Only the nearest neighbours are listed, so longer bonds may be left out.", "HSE06 often makes so wide a gap too narrow, by a few tenths of an eV or, in the widest, by over 2 eV, so levels may lie further from one edge or both than is given, and one just inside the true gap may be missed."], "on_the_method": {"known_error": "This sort of defect wasn't checked systematically, but donors' levels deeper than 0.1 eV were 0.3 eV from measured ones on average, and anion vacancies' 0.5 eV."}}, "run_times": {"this_property": ["Our DFT code, r²SCAN single point (24 atoms, 18 k-points): 27 s on 4 vCPUs (AMD EPYC).", "Our DFT code, r²SCAN single point (24 atoms, 54 k-points): 19 s on 16 vCPUs (AMD EPYC).", "Our DFT code, r²SCAN single point with band energies, 4 runs (24 atoms): from 15 s (45 k-points, bands at 4 k-points) to 35 s (18 k-points, bands at 58 k-points) on 16 vCPUs, summing to 1.7 min.", "Our DFT code, HSE06 single point with band energies (24 atoms, 18 k-points, bands at 3 k-points): 6.3 min on 32 vCPUs (Intel Xeon).", "Our DFT code, r²SCAN DFPT Γ-point phonons, permittivity and Born charges with their ground state (24 atoms, 24 k-points, further k-points of its own for the field's response): 8.0 min on 16 vCPUs (Intel Xeon).", "pydefect, finite-size charge corrections, 36 runs: 1 to 3 s each on 4 vCPUs, summing to 78 s.", "Its runs, timed or not, include those on the perfect crystal, and the semilocal search for the defect's structures."]}}